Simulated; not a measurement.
{"property": "core-level binding energies and their shifts (XPS)", "surface": "hydroxylated rutile SnO₂(110), with 4.7 terminal OH and 4.7 bridging OH per nm²", "species": "What this step leaves on the surface.", "step": "First ligand exchange, on hydroxylated rutile SnO₂(110), with 4.7 terminal OH and 4.7 bridging OH per nm²: AlMe₃ monomer binds at O–H and loses Me as CH₄", "equation": "O–H* + AlMe₃ → O–AlMe₂* + CH₄", "notation": "A star marks what is bound to the surface. Me is methyl. AlMe₃ arrives as a monomer. Such compounds can form dimers or chains, and the energies leave out what it takes to part those.", "molecules": ["AlMe₃, trimethylaluminium (TMA)", "CH₄, methane"], "structure_from": "r²SCAN+rVV10 in our DFT code relaxed it, after a search with a learned potential. In that functional the step's energy is -3.00 eV, where a negative one is downhill. That doesn't show that the step occurs, and the product may have lower forms.", "series": ["Core levels after a step on several surfaces: AlMe₃ monomer binds at X–H and loses Me as CH₄, changing the surface", "Core levels after a step on hydroxylated rutile SnO₂(110), with 4.7 terminal OH and 4.7 bridging OH per nm²: MMe₃ binds at O–H and loses Me as CH₄, changing the central atom M"], "slab": "The slab was cut from the bulk crystal, with 4 trilayers, of which the lowest 2 are held. Water was split on it, at places that were sought with the learned potential PET-MAD and ranked in r²SCAN+rVV10. Its back has the same ending, which is held too. Here its cell has 108 O, 48 Sn, 29 H, Al and 2 C in all, on 1.29 nm², which makes 0.78 of the added species per nm². Binding on this face changes with the number of layers. On the bare slab, split water is bound about 0.1 eV (6%) more weakly than with five or six.", "definition": "A binding energy is the energy that takes one electron out of that atom's core shell, with the other electrons relaxed and the nuclei held, as in the main line of an X-ray photoelectron spectrum (XPS). It counts from the clean face's vacuum level, with the substrate's own lines held where they are on the clean face, as spectra are aligned in practice. A measured spectrum counts from the sample's Fermi level, and so lies several eV lower, so it's the distances between the lines here, the substrate's included, that compare with one. A shift is this line less the other, so that a positive one is a higher binding energy. Its initial-state part is the change in the depth of the shell's Kohn–Sham level without a hole, and its final-state part is the rest, which is negative where the hole is better screened. Satellites, multiplets and vibrations are left out.", "method": "Plane-wave PAW DFT in VASP 6.6.1, in r²SCAN, HSE06 and PBEsol, all on that one structure, with a cutoff of 450 eV, real-space projectors, Gaussian smearing of 0.05 eV, the Γ point, and the Coulomb kernel cut off across the vacuum. The PAW files are O, Sn_d, H, Al_GW and C. Each energy is the difference of two self-consistent total energies, with and without the hole (ΔSCF). The hole is spherical and has no spin, and the rest of the core is frozen. The runs have no spin. The electron leaves the slab. Our own classical correction turns the thin slab, with a hole in every cell, into a thick solid with one hole. It treats the hole as a charge in a layered dielectric (after Komsa and Pasquarello, Phys. Rev. Lett. 110, 095505, 2013), whose permittivity is the slab's own answer to a field in r²SCAN. With a hole the bands' fillings are held, with few or no empty bands, so VASP's warnings of too few bands and of their order are expected. The energy is minimised until a step gains under 3 meV, or for at most 16 steps (twice, if those still gain over 30), in PBEsol from the ground state's orbitals, and then in each other functional from the last one's. That aims at the state which grows out of the ground state, though where the hole pulls an empty level down, electrons can drift into it. Charges are Bader's, from critic2, and count the hole's own. They're only a rough guide to a shift, since a hole makes its atom's basin swell, and the border between two atoms of one element moves easily. So a species' gain of Bader electrons overstates what the hole draws from the slab, most of all where its atom is bonded to the surface. A bond here is a distance within about 0.4 Å of the sum of two covalent radii. For H that is 0.3 Å, so a line's fragment may be named without an H that bridges to the surface.", "scale": "The calculation gives only differences, so each functional is made to match one measured line of each element, which no shift depends on: Al 2p3/2 at 72.7 eV from the Fermi level in aluminium (as given by Preobrajenski et al., 2021), with HSE06 made to match r²SCAN on AlCl3 gas instead; C 1s at 290.84 eV in CH4 gas (as given by Wang and Chong, 2025); O 1s at 539.9 eV in H2O gas (as given by Ozaki et al., 2016); Sn 3d5/2 at 484.9 eV from the Fermi level in white tin (as given by the X-Ray Data Booklet), with HSE06 made to match r²SCAN on SnMe4 gas instead. ", "known_errors": "Our lab check was on OH, water and small molecules on oxides, half of them on TiO₂. r²SCAN missed 14 measured shifts between two lines of one element in one sample by 0.30 eV on average, or 11% of their mean size (HSE06 by 0.31 eV and PBEsol by 0.29 eV), and by 1.1 at most, and had the right sign in 14 of the 14 of 0.2 eV or more. It missed 4 distances between lines of unlike elements by 0.34 eV on average, or 0.16% (HSE06 by 0.26 eV and PBEsol by 0.53 eV), and by 0.5 at most. That met our own marks. It had no case like this one, with such a species on this sort of substrate, so these values' errors may be larger. The scale of Al and Sn is set in a metallic crystal, and carries over to other materials less well. On such scales r²SCAN's binding energies of gases were off from measurements by -0.1 to +0.1 eV for Sn, -1.2 to -0.3 eV for Ti, -1.1 to -0.3 eV for Cr, +0.3 to +0.4 eV for Fe and +0.2 to +0.9 eV for Co (at most 0.3%), and no other element was tested. A distance between such a line and another element's has that error too, and shifts between like compounds should be surer. On the molecules by which we chose the PAW files, r²SCAN's shifts differed on average from those of all-electron PySCF, whose whole core relaxes, by 0.15 eV for Al (6%; 6 molecules; 0.09 eV in the final-state part alone), 0.05 eV for C (1%; 10 molecules; 0.03 eV in the final-state part alone), 0.03 eV for O (2%; 8 molecules; 0.05 eV in the final-state part alone) and 0.03 eV for Sn (1%; 5 molecules; 0.17 eV in the final-state part alone). In tests on a few insulators and semiconductors, a line moved by 0.03 eV on average and 0.16 at most with the holes twice as far apart, at the same coverage (21 holes, in PBEsol); by 0.03 eV on average and 0.10 at most with a thicker slab (9 holes, in PBEsol); by 0.01 eV on average and 0.08 at most with a finer k-mesh (15 holes, in PBEsol); by 0.03 eV on average and 0.13 at most with a cutoff of 600 eV and exact projectors (9 holes, in r²SCAN). Between our thin slabs of one compound, the distance of the substrate's own lines from each other varies by up to about 0.4 eV (0.7 in SrTiO₃). No shift of a surface species from a free molecule was checked against measurements, and such a one also has the error of the face's vacuum level. The lines are for this coverage, and include the field of the species in the other cells. In three PBEsol tests outside metals, a quarter of the coverage moved a line by 0.14 to 0.37 eV, or 14 to 27% of the species' change to the vacuum level. A line also depends on its structure: bonds 0.02 Å shorter moved one molecule's Hf 4f by 0.22 eV.", "doubts_on_the_structure": ["Each line's atom is described by its bonds in the structure that was used."], "substrate": {"about": "Its own lines are of a hole on one atom near the clean slab's middle, which is only 7 Å under its outermost atoms, moved by their initial-state shifts to the mean of that element's atoms there.", "binding_energy_eV": {"Sn 3d5/2": {"r²SCAN": 492.1, "HSE06": 492.29, "PBEsol": 491.76}, "O 1s": {"r²SCAN": 536.0, "HSE06": 536.03, "PBEsol": 535.94}}, "electronic_permittivity_in_the_slab's_middle_in_r²SCAN": 3.9, "change_of_the_vacuum_level_from_the_clean_face's_in_r²SCAN_eV": 0.18}, "lines": [{"line": "Al 2p3/2", "atom": "Al1", "which_is": "Al in C2H6Al, bonded to 2 C, and to 2 O of the surface", "atoms_like_it_with_itself": 1, "bond_lengths_ang": {"C": [1.96, 1.96], "surface O": [1.84, 1.89]}, "height_over_the_clean_face's_outermost_heavy_atom_ang": 0.9, "binding_energy_eV": {"r²SCAN": 78.22, "HSE06": 78.19, "PBEsol": 78.05}, "shifts": [{"from": "free AlMe3's Al bonded to 3 C", "eV": {"r²SCAN": -1.12, "HSE06": -1.11, "PBEsol": -1.26}, "initial-state_part_in_r²SCAN_eV": 0.1, "final-state_part_in_r²SCAN_eV": -1.22}], "in_r²SCAN": {"bader_charge_without_and_with_the_hole_e": [2.36, 2.55], "species'_gain_of_bader_electrons_with_the_hole": 0.27, "correction_for_the_hole's_images_already_included_eV": 3.27}}, {"line": "C 1s", "atom": "C2", "which_is": "C in C2H6Al, bonded to 3 H and Al", "atoms_like_it_with_itself": 2, "bond_lengths_ang": {"H": [1.09, 1.09, 1.1], "Al": [1.96]}, "height_over_the_clean_face's_outermost_heavy_atom_ang": 1.9, "binding_energy_eV": {"r²SCAN": 288.04, "HSE06": 288.09, "PBEsol": 288.09}, "shifts": [{"from": "free AlMe3's C bonded to 3 H and Al", "eV": {"r²SCAN": -1.41, "HSE06": -1.39, "PBEsol": -1.45}, "initial-state_part_in_r²SCAN_eV": -0.36, "final-state_part_in_r²SCAN_eV": -1.05}], "in_r²SCAN": {"bader_charge_without_and_with_the_hole_e": [-0.74, -1.38], "species'_gain_of_bader_electrons_with_the_hole": 0.11, "range_of_the_like_atoms'_initial-state_shifts_from_this_one_eV": [0.0, 0.14], "correction_for_the_hole's_images_already_included_eV": 3.41}}, {"line": "O 1s", "atom": "O3", "which_is": "surface O bonded to H and Sn, and to Al of the species", "atoms_like_it_with_itself": 1, "bond_lengths_ang": {"H": [0.98], "Sn": [2.12], "species Al": [1.89]}, "hydrogen_bonds": ["donated to O, 2.09 Å from the H"], "height_over_the_clean_face's_outermost_heavy_atom_ang": 0.1, "binding_energy_eV": {"r²SCAN": 537.51, "HSE06": 537.5, "PBEsol": 537.35}, "shifts": [{"from": "the substrate's own line", "eV": {"r²SCAN": 1.51, "HSE06": 1.47, "PBEsol": 1.41}, "initial-state_part_in_r²SCAN_eV": 0.33, "final-state_part_in_r²SCAN_eV": 1.18}], "in_r²SCAN": {"bader_charge_without_and_with_the_hole_e": [-1.4, -0.87], "correction_for_the_hole's_images_already_included_eV": 3.11}}, {"line": "O 1s", "atom": "O4", "which_is": "surface O bonded to 2 Sn, and to Al of the species", "atoms_like_it_with_itself": 1, "bond_lengths_ang": {"Sn": [2.06, 2.07], "species Al": [1.84]}, "height_over_the_clean_face's_outermost_heavy_atom_ang": -0.7, "binding_energy_eV": {"r²SCAN": 536.2, "HSE06": 536.21, "PBEsol": 536.16}, "shifts": [{"from": "the substrate's own line", "eV": {"r²SCAN": 0.2, "HSE06": 0.18, "PBEsol": 0.22}, "initial-state_part_in_r²SCAN_eV": -0.14, "final-state_part_in_r²SCAN_eV": 0.34}], "in_r²SCAN": {"bader_charge_without_and_with_the_hole_e": [-1.4, -0.85], "correction_for_the_hole's_images_already_included_eV": 3.02}}], "agreement_of_the_functionals": {"shifts_whose_sign_they_agree_on": 4, "shifts_whose_sign_they_disagree_on": 0, "their_mean_span": "0.09 eV, or 9% of the shifts' mean size"}, "clean_face's_top_atoms'_binding_energies_in_r²SCAN_eV": ["O bonded to H and Sn, 0.0 Å deep: 536.67", "O bonded to H and 2 Sn, 0.7 Å deep: 537.29", "O bonded to 3 Sn, 1.8 Å deep: 536.32", "O bonded to 3 Sn, 2.2 Å deep: 536.01", "O bonded to 3 Sn, 3.3 Å deep: 536.24"], "structure": {"about": "In Å, with z along the outward normal. The atoms with lines are numbered, and the rest of the species and the slab's nearest atoms follow.", "cell_ang": [[11.709, 0.0, 0.0], [4.018, 10.997, 0.0], [0.0, 0.0, 28.0]], "atoms": ["Al1 0.00 0.00 0.00", "C2 1.07 1.25 1.07", "O3 1.14 -1.31 -0.75", "O4 -0.58 0.81 -1.54", "H 2.16 1.17 0.99", "H 0.83 1.07 2.13", "H 0.81 2.29 0.87", "C -1.48 -0.75 1.04", "H -1.95 -1.70 0.79", "H -1.09 -0.87 2.06", "H -2.28 -0.01 1.11", "H 2.05 -1.06 -0.51", "H -2.74 -1.72 -1.05", "Sn -1.97 0.03 -2.86", "Sn 0.62 1.84 -2.87", "Sn 1.25 -1.79 -2.81", "H -1.02 -3.33 -0.31", "H 2.53 1.93 -1.06", "O -1.81 -3.41 -0.86", "O 3.56 0.33 -0.87", "O -0.73 1.01 -4.17", "H 4.38 0.57 -0.42", "O 2.04 2.65 -1.54", "O -3.23 -1.02 -1.53", "O 1.82 0.18 -3.04", "O -0.79 -1.66 -2.93", "O -3.16 1.69 -2.67", "O -0.53 3.53 -2.68", "O 3.31 -1.99 -2.67", "O 0.71 -3.80 -2.62"]}, "run_times": ["the ground state of a slab in VASP, in PBEsol and then r²SCAN and then HSE06, with its answer to a field (188 atoms): 5,490 s on 16 vCPUs (AMD EPYC).", "a core hole of a slab in VASP, in PBEsol and then r²SCAN and then HSE06, 4 runs (188 atoms): 3,054 to 4,915 s each on 16 vCPUs (AMD EPYC, Intel Xeon)."]}